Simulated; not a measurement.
{"formula": "PbBe2(BO3)2", "space_group": "P-1", "property": "relaxed structure and formation energy", "method": {"name": "r²SCAN", "program": "dft", "known_error": "On oxides and halides in our tests, it missed measured formation enthalpies by 0.07 eV per atom and volumes by 1% on average. Its competing phases and elements may have used any of our builds. Put on one zero, their energies agreed within 0.13 meV per atom in nine of ten, but about one magnetic run in fifty ended in another state."}, "notes": ["A learned potential took the relaxation's first steps, and DFT finished it. No distortion of lower symmetry was looked for, except any that an order of spins or orbitals brings, so the crystal may be unstable against one.", "The values with spin–orbit coupling rest on a further run, with no atom moved. All the others leave it out. In our tests on four compounds of Pb, formation energies lay 0.12 eV per atom below measured enthalpies on average without the coupling, and 0.03 below with it.", "The hull is built from a list of measured and predicted phases of these elements, in the same method. Most of those were relaxed by a learned potential and then loosely by DFT, which in a few left the potential's cell as it was.", "Without spin–orbit coupling, which lowers free atoms of Tl, Pb, Bi and Po, the cohesive energy is too high.", "A label such as O1 counts that element's sites, in the structure's order.", "The formation energy is relative to fcc Pb, hcp Be, α-rhombohedral B and O₂ molecules.", "Our list of phases has no other structure of this formula, so none was compared.", "The gap in r²SCAN is typically 20 to 30% too narrow, by our tests.", "With spin–orbit coupling a gap in r²SCAN is usually too narrow, so it needn't be nearer the real one than the gap without."], "values": {"formation_energy_eV_per_atom": -2.476, "energy_above_hull_meV_per_atom": 61, "cohesive_energy_eV_per_atom": 6.1, "band_gap_eV": 3.98, "gap_is_direct": false, "least_direct_gap_eV": 4.33, "density_g_per_cm3": 4.92, "volume_Å3_per_atom": 10.51, "magnetic_order": "none", "formation_energy_with_spin_orbit_eV_per_atom": -2.443, "band_gap_with_spin_orbit_eV": 3.61, "least_direct_gap_with_spin_orbit_eV": 3.99, "dimensions_of_bonding": 3, "is_polar": false, "nearest_neighbours_Å": {"B–O": 1.36, "Be–O": 1.58, "Pb–O": 2.55}, "neighbours": {"Pb": "10 O at 2.55 to 3.09 Å", "Be": "4 O at 1.58 to 1.71 Å [BeO₄ tetrahedron, angles 94 to 116°]", "B": "3 O (2 at 1.36 and 1 at 1.40 Å)", "O1": "1 B at 1.36 Å, 1 Be at 1.61 Å and 2 Pb at 2.59 and 3.01 Å", "O2": "1 B at 1.36 Å, 1 Be at 1.58 Å and 1 Pb at 2.55 Å", "O3": "1 B at 1.40 Å, 2 Be at 1.65 and 1.71 Å and 1 Pb at 2.72 Å"}, "shortest_distances_of_other_pairs_Å": {"Be–Be": 2.29, "Pb–B": 3.12, "Pb–Be": 3.37}, "lowest_mixture_of_other_formulas": [{"formula": "PbBeB2O5", "space_group": "P2_1/c", "share_of_atoms": 0.818, "formation_energy_eV_per_atom": -2.439, "structure_is_by_analogy": true}, {"formula": "BeO", "space_group": "P6_3mc", "share_of_atoms": 0.182, "formation_energy_eV_per_atom": -2.978, "structure_is_from": "the Materials Project"}], "energy_above_that_mixture_meV_per_atom": 61}, "structure": {"cell": {"a": 4.701, "b": 4.698, "c": 6.214, "alpha": 83.79, "beta": 73.39, "gamma": 61.58}, "sites": [["Pb", "1a", 0, 0, 0], ["Be", "2i", 0.4199, 0.3526, 0.6406], ["B", "2i", 0.2582, 0.2869, 0.2933], ["O", "2i", 0.0265, 0.4695, 0.7501], ["O", "2i", 0.3486, 0.9702, 0.2585], ["O", "2i", 0.4853, 0.3523, 0.3561]], "relaxed_in": "r²SCAN", "before_relaxation": {"source": "a calculated one from the Alexandria database", "space_group": "P-1", "cell": {"a": 4.74, "b": 4.741, "c": 6.284, "alpha": 83.56, "beta": 73.71, "gamma": 61.55}, "sites": [["Pb", "1a", 0, 0, 0], ["Be", "2i", 0.4203, 0.3519, 0.6405], ["B", "2i", 0.2568, 0.2885, 0.2936], ["O", "2i", 0.0287, 0.469, 0.7502], ["O", "2i", 0.3485, 0.9723, 0.2589], ["O", "2i", 0.4829, 0.3546, 0.3572]]}}, "notes_on_the_results": {"notes": ["Through its 10 O, Pb shares edges with 4 Pb, 4 Be and 4 B, and corners with 4 Be and 2 B. Through its 4 O, Be shares edges with 2 Pb and 1 Be, and corners with 2 Pb and 4 B. Through its 3 O, B shares edges with 2 Pb, and corners with 1 Pb and 4 Be.", "No moments survive from a start with parallel spins.", "The band gap is indirect, from a point near k = (0.31, 0, −0.29) to the zone-boundary point k = (0, 0.5, 0). The least direct gap lies at the zone-boundary point k = (0.5, 0, 0.5). Here k is in the reciprocal axes of the conventional cell."]}, "run_times": {"relaxation_and_ground_state": ["The learned potential PET-MAD, first guess at the structure, which DFT may not use (11 atoms): 22 s on 4 vCPUs (Intel Xeon).", "r²SCAN single point, 2 runs (11 atoms): 11 s (60 k-points) and 13 s (90 k-points, spin-polarised) on 4 vCPUs (Intel Xeon).", "r²SCAN single point (11 atoms, 336 k-points): 10 s on 16 vCPUs (Intel Xeon).", "r²SCAN relaxation (11 atoms, 90 k-points, 6 steps): 5 s on 16 vCPUs (AMD EPYC).", "r²SCAN single point with band energies (11 atoms, 90 k-points, bands at 294 k-points): 9 s on 16 vCPUs (Intel Xeon).", "r²SCAN single point with band energies, 2 runs (11 atoms, 90 k-points): 7 s (bands at 59 k-points) and 7 s (bands at 30 k-points) on 4 vCPUs (Intel Xeon).", "r²SCAN+SOC single point with band energies, 2 runs (11 atoms, 60 k-points): 7 s (bands at 15 k-points) and 8 s (with a search for the band edges over many further k-points) on 16 vCPUs (Intel Xeon).", "Together these used 14 vCPU-minutes."]}}